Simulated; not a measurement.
{"formula": "BaNiGe3", "space_group": "Cmcm", "property": "orbital make-up of the electronic states", "method": {"name": "r²SCAN, with Löwdin's projections of the states", "program": "our DFT code", "known_error": "In our tests on 61 crystals, our DFT code and VASP agreed within 0.05 eV on a centre and 1 point on a share nine times in ten, but another choice of orbitals often changes a share by 10 to 60% of itself, and typically moves a centre by 0.1 eV, or by 0.3 for an early metal's d and 0.7 for a metal's p."}, "notes": ["Our DFT code projects the states on free atoms' orbitals, made orthogonal by Löwdin's method, and our own script averages over energy, so counts and shares are approximate.", "A shell's centre is the mean energy of the middle 80% of its filled states, over all its element's atoms, and its marks are the means around their 10% and 90% points. Its count includes its share of the bonds, so a formally empty shell has one too.", "Energies are from the Fermi level, and states are counted down to −12 eV, or −17 for Ba 5p, Ge 4s and Ge 4p. A shell may have gaps between its marks, so its centre is a mean and needn't be a level. Weight in a distant band can pull a mark far out, and the centre too.", "Densities of states are of both spins, and are converged to about 5%, except beside narrow peaks and in dips. Those at the Fermi level are averaged over about 0.1 eV, so beside a steep edge they take in its tail.", "The rest of the states lies in shells that aren't named, such as most elements' outer s, or in no orbital, as between the atoms. Most metals' empty p shells aren't projected on, so their neighbours' counts and shares take in part of that weight.", "The empty d shell of Ba is projected on for the shares, and not for the counts.", "The d shell of Ba is wide enough to take in part of the neighbours' states, so its weight at the Fermi level can be too high.", "These states are calculated without spin–orbit coupling, which would split Ba 5p."], "structure": {"cell": {"a": 6.402, "b": 10.009, "c": 6.392}, "sites": [["Ba", "4c", 0, 0.2347, 0.25], ["Ni", "4c", 0, 0.614, 0.25], ["Ge", "4c", 0, 0.861, 0.25], ["Ge", "8e", 0.2818, 0, 0]], "relaxed_in": "r²SCAN", "starting_structure": "a calculated one from the Alexandria database"}, "values": {"filled_shells": {"Ba 5p": {"electrons_per_atom": 5.9, "centre_eV": -13.38, "lower_mark_eV": -13.7, "upper_mark_eV": -11.3}, "Ni 3d": {"electrons_per_atom": 8.9, "centre_eV": -2.08, "lower_mark_eV": -3.2, "upper_mark_eV": -1.1}, "Ge 4s": {"electrons_per_atom": 1.6, "centre_eV": -8.32, "lower_mark_eV": -11.1, "upper_mark_eV": -3.7}, "Ge 4p": {"electrons_per_atom": 2.9, "centre_eV": -3.11, "lower_mark_eV": -8.7, "upper_mark_eV": -0.8}}, "states_at_the_fermi_level_per_eV_per_atom": 0.42, "mean_states_per_eV_per_atom_in_ranges_from_the_fermi_level": {"−1.5 to 0 eV": 0.55, "−0.3 to 0 eV": 0.38, "0 to 0.3 eV": 0.34, "0 to 1.5 eV": 0.34}, "shares_at_the_fermi_level_percent": {"Ge 4p": 52, "Ni 3d": 26, "Ba 5d": 10, "Ge 4s": 7, "the rest": 6}, "states_at_the_fermi_level_per_eV_per_atom_of_its_element": {"Ba 5d": 0.21, "Ni 3d": 0.53, "Ge 4s": 0.047, "Ge 4p": 0.36}}, "ground_state": {"method": "r²SCAN", "program": "our DFT code", "energy_above_hull_meV_per_atom": 43, "magnetic_order": "none"}, "notes_on_the_results": {"notes": ["Within 1.5 eV of the Fermi level the density of states, per eV and atom and averaged over about 0.1 eV, is highest (0.95) at the lower end of that range. Within 1.5 eV of the Fermi level it is lowest (0.27) at +0.30 eV."]}, "run_times": {"this_property": ["Our DFT code, r²SCAN single point with density of states, 2 runs (10 atoms, 294 k-points, 1,584-point k-mesh for the density of states): 30 to 35 s each on 16 vCPUs (AMD EPYC).", "Of these, the runs added for the analysis of the shells (methods run: r²SCAN) used 9.3 vCPU-minutes.", "Of these, the runs added for the analysis of the Fermi level (methods run: r²SCAN) used 8.0 vCPU-minutes.", "A calculation may also rest on runs that weren't added for it."]}}